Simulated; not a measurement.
{"formula": "NiSe", "space_group": "R3m", "property": "altermagnetism and spin splitting", "method": {"name": "r²SCAN", "program": "dft", "known_error": "Its classing of a given order agreed with a second analysis for all 137 antiferromagnets in our tests, so it is as sure as the calculated order and structure."}, "notes": ["The remaining notes are on the crystal's structure and ground state.", "A real form can lie above another if it is made at high pressure or temperature. DFT can also misrank two forms, as r²SCAN puts rutile above anatase, and hcp Co above bcc.", "Without a U, r²SCAN can turn an insulating sulfide or selenide with moments into a metal, as r²SCAN did GaV₄S₈ in our tests, though most such metals had no gap in HSE06 either."], "caution": "The crystal's structure or ground state is in some doubt; see the notes after the results.", "structure": {"cell": {"a": 9.99, "c": 3.344}, "sites": [["Ni", "9b", 0.0849, 0.9151, 0], ["Se", "9b", 0.2204, 0.7796, 0.1456]], "relaxed_in": "r²SCAN", "starting_structure": "a calculated one from the Materials Project"}, "values": {"is_altermagnet": false, "largest_spin_moment_within_a_sphere_μB": 0.54}, "ground_state": {"method": "r²SCAN", "program": "dft", "energy_above_hull_meV_per_atom": 12, "magnetic_order": "antiferromagnetic"}, "notes_on_the_results": {"notes": ["In the calculated order, spins are parallel out to 2.54 Å, and opposed in all of the Ni–Ni pairs at 3.34 Å and in all at 3.95 Å. The real crystal's pattern can be another.", "It isn't an altermagnet, since a translation takes one spin's atoms to the other's, which makes the two spins' bands the same at every k-point. None of the orders that were searched is one.", "The remaining notes are on the crystal's structure and ground state.", "The crystal lies 12 meV per atom above another structure of this formula, a measured one (COD 1538817) in space group P6_3/mmc.", "DFT often gives a metal weak moments that the real one lacks, so this one's may not be real."]}}